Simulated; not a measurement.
{"formula": "CsLaTa2O7", "space_group": "P4/mmm", "property": "Bader charges", "method": {"name": "r²SCAN, with Bader's analysis of the density", "program": "our DFT code", "known_error": "In our tests on over 100 crystals, our DFT code's and VASP's mean charges of an element differed by 0.01 e in the median, and by about 0.3 e at most, in perchlorates, where our DFT code's match a calculation with all the electrons."}, "notes": ["Sites are numbered by element in the order of the structure's list, and are given only where an element's atoms differ by 0.05 e or more.", "A Bader charge is not an oxidation state: in a salt it's usually smaller, and in an alloy it also counts how the atoms share the space.", "Our own script averages the atoms' charges, and gives any maximum of the density on a bond between two like atoms of a non-metal or metalloid to those atoms.", "The values leave out spin–orbit coupling.", "The remaining notes are on the crystal's structure and ground state.", "The gap in r²SCAN is typically 20 to 30% too narrow, by our tests."], "values": {"mean_charges_e": {"Cs": 0.9, "La": 2.2, "Ta": 2.97, "O": -1.29}, "charges_of_unlike_sites_e": {"O1": -1.4, "O2": -1.17, "O3": -1.33}, "mean_basin_volumes_Å3": {"Cs": 34.4, "La": 17.3, "Ta": 9.4, "O": 14.7}}, "structure": {"cell": {"a": 3.895, "c": 11.415}, "sites": [["Cs", "1a", 0, 0, 0], ["La", "1b", 0, 0, 0.5], ["Ta", "2h", 0.5, 0.5, 0.3013], ["O", "1d", 0.5, 0.5, 0.5], ["O", "2h", 0.5, 0.5, 0.1452], ["O", "4i", 0, 0.5, 0.3381]], "relaxed_in": "r²SCAN", "starting_structure": "a calculated one, made by putting other elements into a structure from the Materials Project or the Crystallography Open Database and relaxing it with the learned potential PET-OMat"}, "ground_state": {"method": "r²SCAN", "program": "our DFT code", "energy_above_hull_meV_per_atom": 3, "magnetic_order": "none"}, "run_times": {"this_property": ["Our DFT code, r²SCAN single point with Bader charges (11 atoms, 256 k-points): 17 s on 4 vCPUs (Intel Xeon)."]}}